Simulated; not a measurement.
{"formula": "Th2N2Se", "space_group": "P6_3/mmc", "property": "refractive index and optical absorption", "method": {"name": "r²SCAN by independent particles, moved to HSE06's gap, without excitons, local fields, phonons or spin–orbit coupling", "program": "dft", "known_error": "In our tests on 54 crystals with direct gaps over 1.2 eV, it missed the refractive index measured below the gap by 3% on average, while Abbe numbers were about a quarter too high, and absorption near the edge was often only half the measured."}, "notes": ["The onsets share the error of HSE06's gap. In our tests on 150 semiconductors to which it gave 1 to 4 eV, HSE06 missed the measured gap by 0.3 eV on average, and was up to about 1 eV too narrow in ionic ones.", "The remaining notes are on the crystal's structure and ground state.", "The gap in r²SCAN is typically 20 to 30% too narrow, by our tests.", "With spin–orbit coupling a gap in r²SCAN is usually too narrow, so it needn't be nearer the real one than the gap without."], "structure": {"cell": {"a": 4.032, "c": 14.525}, "sites": [["Th", "4f", "1/3", "2/3", 0.1009], ["N", "4f", "1/3", "2/3", 0.5629], ["Se", "2b", 0, 0, 0.25]], "relaxed_in": "r²SCAN", "starting_structure": "a calculated one from the Alexandria database"}, "values": {"refractive_index_at_long_wavelengths": 2.64, "electronic_permittivity": 6.97, "refractive_index_at_589_nm": 2.79, "refractive_index_at_589_nm_by_polarisation": {"across c": 2.77, "along c": 2.82}, "birefringence_at_long_wavelengths": 0.039, "birefringence_at_589_nm": 0.048, "abbe_number": null, "onset_of_direct_absorption_at_1_per_μm_eV": 2.92, "onset_above_band_gap_eV": 0.6, "onset_of_direct_absorption_at_10_per_μm_eV": 4.01, "direct_absorption_at_589_nm_per_μm": 0, "efficiency_of_an_ideal_solar_cell_0.5_μm_thick_by_direct_absorption_percent": 6.6}, "ground_state": {"method": "r²SCAN", "program": "dft", "energy_above_hull_meV_per_atom": 13, "magnetic_order": "none"}, "notes_on_the_results": {"notes": ["Every transition is moved up by 0.56 eV, which makes the least direct gap 2.43 eV, as in HSE06. The band gap in HSE06 is 2.32 eV, and without phonons nothing is absorbed between the two.", "The transition across r²SCAN's least direct gap, at Γ, is weak: its Kane energy 2|p|²/m is 0.43 eV, as a mean over polarisations (0.00 across c and 1.3 along c). The first transition at that point whose mean Kane energy is 1 eV or more lies 2.08 eV higher.", "Direct absorption that is under 1 per μm, but can still matter in a thick piece, begins at the least direct gap of 2.43 eV.", "Some polarisation reaches 1 per μm at 2.53 eV, and at 3.02 eV all of them do, a spread of 0.49 eV. By axis, it is first reached at 3.02 eV across c and 2.53 eV along c.", "Up to 9 eV, the mean ε₂, smoothed by 0.1 eV, has a peak of 14 at 5.1 eV.", "The mean index rises by 0.1303 from 656 to 486 nm, for an Abbe number of 13.7, which doesn't count, since the crystal absorbs at or near those wavelengths.", "Sunlight (AM1.5G) offers 8.6 mA/cm² above the band gap of 2.32 eV, of which a film 500 nm thick on a mirror, with no reflection at its front, absorbs 3.6 by direct transitions. With only the radiative loss of a perfect absorber with that gap, a film's efficiency would be 6.6%.", "Spin–orbit coupling, which is left out, narrows the band gap by 0.14 eV, but hardly changes the least direct one.", "The remaining notes are on the crystal's structure and ground state.", "The crystal lies 13 meV per atom above another structure of this formula, one from the Materials Project in space group P-3m1."]}, "run_times": {"this_property": ["HSE06 single point (10 atoms, 72 k-points): 24 s on 16 vCPUs (Intel Xeon).", "r²SCAN single point with independent-particle optics (10 atoms, 98 k-points, 138 bands, k·p interpolation between the k-points): 49 s on 4 vCPUs (Intel Xeon).", "r²SCAN single point with independent-particle optics (10 atoms, 98 k-points, 1 k-point for the optics, 65 empty bands): 11 s on 4 vCPUs (Intel Xeon).", "Together these used 10 vCPU-minutes."]}}